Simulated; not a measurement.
{"formula": "AgCuInGaTe4", "space_group": "I-4", "property": "Seebeck coefficient against doping and temperature", "of": {"carriers": "electrons"}, "method": {"name": "Boltzmann equation at a constant relaxation time, on r²SCAN's bands with spin–orbit coupling and without rVV10", "program": "The DFT code and BoltzTraP2 26.3.1", "known_error": "In our tests on 18 doped crystals with gaps under 1 eV in r²SCAN, it missed 76 measured coefficients by 24 μV/K in the median, and nine in ten by under 100."}, "notes": ["BoltzTraP2 interpolated the bands from 182 k-points that symmetry leaves distinct, and misses further points near the edges by about 3 meV.", "The undoped values hang on the gap, and the coefficient above all on the assumption that electrons and holes have the same relaxation time. At 300 K they hold only for a perfect crystal, since a real one's defects can outnumber so few carriers.", "Each mass is that of one parabolic band with as many electrons and the same conductivity or Seebeck coefficient. Those are of the electrons alone, and count the undoped crystal's own among them.", "The values without an axis are for grains of all orientations side by side.", "While one sign of carrier conducts, the coefficient depends on how the relaxation time changes with energy, and not on its length. The second set of values has scattering in proportion to the density of states, which in doped crystals missed measurements by more, nearly always falling short, and sometimes had the wrong sign.", "Doping only moves the Fermi level in the static crystal's bands, which is crude at 10²¹ per cm³. Phonon drag and polarons are left out, and whether the crystal can be so doped or so heated isn't calculated.", "The remaining notes are on the crystal's structure and ground state.", "r²SCAN+rVV10 puts Cu's and Ag's filled d levels too high, so such a compound's gap is typically 0.6 to 1.1 eV too narrow, and can close.", "With spin–orbit coupling a gap in r²SCAN+rVV10 is usually too narrow, so it needn't be nearer the real one than the gap without."], "caution": "Some of these results are doubtful; see the notes after them.", "values": {"net_doping_per_cm3": [1e+18, 1e+19, 1e+20, 1e+21], "seebeck_coefficient_microvolt_per_K": {"300 K": [-156, -53, -52, null], "600 K": [-253, -121, -96, null], "900 K": [-235, -200, -141, null]}, "seebeck_coefficient_with_scattering_by_density_of_states_microvolt_per_K": {"300 K": [-97, -9, 18, null], "600 K": [-174, -30, 50, null], "900 K": [-201, -74, 39, null]}, "seebeck_coefficient_by_axis_microvolt_per_K": {"a": {"300 K": [-156, -54, -56, null], "600 K": [-255, -124, -104, null], "900 K": [-243, -209, -152, null]}, "c": {"300 K": [-154, -51, -43, null], "600 K": [-249, -114, -75, null], "900 K": [-216, -182, -110, null]}}, "conductivity_over_relaxation_time_1e18_per_ohm_m_s": {"300 K": [0.36, 2.4, 11, null], "600 K": [0.3, 2.2, 11, null], "900 K": [0.37, 1.7, 9.2, null]}, "conductivity_over_relaxation_time_by_axis_1e18_per_ohm_m_s": {"a": {"300 K": [0.36, 2.5, 12, null], "600 K": [0.3, 2.2, 11, null], "900 K": [0.38, 1.8, 10, null]}, "c": {"300 K": [0.36, 2.4, 9.8, null], "600 K": [0.29, 2.1, 8.7, null], "900 K": [0.36, 1.6, 7.3, null]}}, "undoped_seebeck_coefficient_microvolt_per_K": {"300 K": -531, "600 K": -260, "900 K": -170}, "undoped_seebeck_coefficient_with_scattering_by_density_of_states_microvolt_per_K": {"300 K": -712, "600 K": -351, "900 K": -233}, "undoped_seebeck_coefficient_by_axis_microvolt_per_K": {"a": {"300 K": -548, "600 K": -264, "900 K": -181}, "c": {"300 K": -501, "600 K": -251, "900 K": -149}}, "undoped_conductivity_over_relaxation_time_1e18_per_ohm_m_s": {"300 K": 0.00021, "600 K": 0.039, "900 K": 0.27}, "undoped_conductivity_over_relaxation_time_by_axis_1e18_per_ohm_m_s": {"a": {"300 K": 0.00021, "600 K": 0.039, "900 K": 0.27}, "c": {"300 K": 0.00022, "600 K": 0.039, "900 K": 0.26}}, "undoped_carriers_of_each_sign_per_cm3": {"300 K": 460000000000000.0, "600 K": 1.1e+17, "900 K": 1e+18}, "fermi_level_above_the_conduction_band_bottom_eV": {"300 K": [0.04, 0.2, 0.43, null], "600 K": [-0.01, 0.17, 0.4, null], "900 K": [-0.06, 0.11, 0.35, null]}, "conductivity_mass_in_electron_masses": {"300 K": [0.078, 0.12, 0.25, null], "600 K": [0.096, 0.13, 0.27, null], "900 K": [0.14, 0.17, 0.31, null]}, "seebeck_mass_in_electron_masses": {"300 K": [0.065, 0.083, 0.38, null], "600 K": [0.077, 0.11, 0.37, null], "900 K": [0.12, 0.15, 0.4, null]}, "highest_power_factor_over_relaxation_time_1e10_W_per_m_K2_s": {"300 K": 3.1, "600 K": 12, "900 K": 27}, "doping_at_that_power_factor_per_cm3": {"300 K": 1e+20, "600 K": 2e+20, "900 K": 3e+20}, "seebeck_coefficient_at_that_power_factor_microvolt_per_K": {"300 K": -49, "600 K": -81, "900 K": -115}, "with_a_coefficient_of_at_least_100_microvolt_per_K": {"highest_power_factor_over_relaxation_time_1e10_W_per_m_K2_s": {"300 K": 0.89, "600 K": 8.4}, "doping_at_that_power_factor_per_cm3": {"300 K": 1e+18, "600 K": 7e+19}, "seebeck_coefficient_at_that_power_factor_microvolt_per_K": {"300 K": -132, "600 K": -100}}, "gap_of_these_bands_eV": 0.42}, "structure": {"cell": {"a": 6.256, "c": 12.25}, "sites": [["Ag", "2a", 0, 0, 0], ["Cu", "2c", 0, 0.5, 0.25], ["In", "2d", 0, 0.5, 0.75], ["Ga", "2b", 0, 0, 0.5], ["Te", "8g", 0.2241, 0.2581, 0.3744]], "relaxed_in": "r²SCAN+rVV10", "starting_structure": "a calculated one from the Materials Project"}, "ground_state": {"method": "r²SCAN+rVV10", "program": "dft", "energy_above_hull_meV_per_atom": 5, "magnetic_order": "none"}, "notes_on_the_results": {"notes": ["The undoped crystal's own electrons and holes change the coefficient by 10 μV/K or more up to 10¹⁸ per cm³ at 900 K, and the second set's often at heavier doping and lower temperature too. Those values hang on the gap, and on giving electrons and holes the same relaxation time. r²SCAN usually makes a gap too narrow. HSE06 gives these bands a gap of 0.90 eV.", "The bands have a gap of 0.42 eV, against a gap of 0.60 eV without spin–orbit coupling.", "Within 0.3 eV of their bottom, the conduction bands have minima at Γ (one valley).", "A null Seebeck coefficient at one doping is where the Fermi level would lie over 0.5 eV beyond the gap, which wasn't calculated.", "The highest power factor is sought among the dopings of 10¹⁷ to 10²¹ per cm³ that give the coefficient the carriers' own sign, and leave the Fermi level within 0.5 eV of the gap. At 600 and 900 K it is still rising at one of those limits. At 300 and 600 K its coefficient is under 100 μV/K in size, so the carriers' own conduction of heat would leave a poor thermoelectric."]}, "run_times": {"this_property": ["r²SCAN single point, 2 runs (8 atoms): 13 s (36 k-points) and 27 s (144 k-points) on 4 vCPUs (Intel Xeon Platinum 8488C).", "r²SCAN single point with band energies, 2 runs (8 atoms, 5×5×5 k-mesh): 14 s (bands at 3 k-points) and 40 s (bands at 80 k-points) on 4 vCPUs (Intel Xeon).", "r²SCAN+SOC single point with band energies, 4 runs (8 atoms, 75 k-points): from 23 s (bands at 26 k-points) to 51 s (bands at 87 k-points) on 16 vCPUs (AMD EPYC), summing to 2.4 min.", "BoltzTraP2, band interpolation and Boltzmann transport (8 atoms, 12 bands, 182 irreducible k-points): 11 s on 4 vCPUs (AMD EPYC).", "BoltzTraP2, band interpolation and search for valleys (8 atoms, 12 bands, 182 irreducible k-points): 7 s on 4 vCPUs (AMD EPYC).", "Together these used 46 vCPU-minutes."]}}